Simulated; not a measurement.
{"formula": "MgCoMnO4", "space_group": "P2/m", "property": "relaxed structure and formation energy", "method": {"name": "r²SCAN+U (U = 2.3 eV on Co and 1.7 eV on Mn)", "program": "dft", "known_error": "On oxides and halides with a U in our tests, it missed measured formation enthalpies by 0.03 eV per atom and volumes by 1% on average. Its competing phases and elements may have used any of our builds. Put on one zero, their energies agreed within 0.13 meV per atom in nine of ten, but about one magnetic run in fifty ended in another state."}, "notes": ["A learned potential took the relaxation's first steps, and DFT finished it. No distortion of lower symmetry was looked for, except any that an order of spins or orbitals brings, so the crystal may be unstable against one.", "The hull is built from a list of measured and predicted phases of these elements, in the same method. Most of those were relaxed by a learned potential and then loosely by DFT, which in a few left the potential's cell as it was.", "The energies of the metals with a U, and of O₂, F₂ and Cl₂, each have a shift that is fitted to measured formation enthalpies.", "A label such as O1 counts that element's sites, in the structure's order.", "The formation energy is relative to hcp Mg, Co's fitted energy, Mn's fitted energy and O₂'s fitted energy.", "The relaxed crystal is itself among the listed phases, one from the Materials Project.", "Its gap is called direct or indirect in the zone of the magnetic cell, which is twice as large as the crystal's primitive cell and folds its bands.", "In our tests on oxides, the gap in r²SCAN with a U missed measured ones by 0.5 eV on average, and was about as often too wide as too narrow.", "r²SCAN+U can choose the wrong magnetic order, or give one to a crystal that really has none."], "caution": "Some of these results are doubtful; see the notes after them.", "structure": {"cell": {"a": 5.175, "b": 2.913, "c": 5.134, "beta": 108.88}, "sites": [["Mg", "1a", 0, 0, 0], ["Co", "1g", 0.5, 0, 0.5], ["Mn", "1f", 0, 0.5, 0.5], ["O", "2m", 0.2075, 0, 0.71], ["O", "2n", 0.2221, 0.5, 0.2692]], "relaxed_in": "r²SCAN+U (U = 2.3 eV on Co and 1.7 eV on Mn)", "before_relaxation": {"source": "a calculated one from the Materials Project", "space_group": "P2/m", "cell": {"a": 5.203, "b": 2.958, "c": 5.226, "beta": 108.98}, "sites": [["Mg", "1a", 0, 0, 0], ["Co", "1g", 0.5, 0, 0.5], ["Mn", "1f", 0, 0.5, 0.5], ["O", "2m", 0.2113, 0, 0.7103], ["O", "2n", 0.221, 0.5, 0.267]]}}, "values": {"formation_energy_eV_per_atom": -2.056, "energy_above_hull_meV_per_atom": 30, "band_gap_eV": 2.14, "gap_is_direct": true, "least_direct_gap_eV": 2.14, "density_g_per_cm3": 4.58, "volume_Å3_per_atom": 10.46, "magnetic_order": "antiferromagnetic", "kind_of_order_is_decided_in_this_method": true, "net_moment_μB_per_formula_unit": 0.0, "dimensions_of_bonding": 3, "is_polar": false, "nearest_neighbours_Å": {"Mn–O": 1.9, "Mg–O": 2.08, "Co–O": 2.12}, "neighbours": {"Mg": "6 O (4 at 2.08 and 2 at 2.10 Å) [MgO₆ octahedron, angles 80 to 100°]", "Co": "6 O at 2.12 Å [CoO₆ octahedron, angles 79 to 101°]", "Mn": "6 O (2 at 1.90 and 4 at 1.92 Å) [MnO₆ octahedron, angles 81 to 99°]", "O1": "2 Mn at 1.92 Å, 1 Mg at 2.10 Å and 1 Co at 2.12 Å", "O2": "1 Mn at 1.90 Å, 2 Mg at 2.08 Å and 2 Co at 2.12 Å"}, "shortest_distances_of_other_pairs_Å": {"Mg–Mg": 2.91, "Co–Co": 2.91, "Mn–Mn": 2.91, "Mg–Mn": 2.95, "Co–Mn": 2.97, "Mg–Co": 3.0}, "lowest_mixture_of_other_formulas": [{"formula": "Mg2MnO4", "space_group": "P4_122", "share_of_atoms": 0.5, "formation_energy_eV_per_atom": -2.598, "structure_is_by_analogy": true}, {"formula": "Co3O4", "space_group": "Fd-3m", "share_of_atoms": 0.25, "formation_energy_eV_per_atom": -1.309, "structure_is_from": "the Materials Project"}, {"formula": "CoMn2O4", "space_group": "I4_1/amd", "share_of_atoms": 0.25, "formation_energy_eV_per_atom": -1.839, "structure_is_from": "the Materials Project"}], "energy_above_that_mixture_meV_per_atom": 30}, "notes_on_the_results": {"notes": ["Through its 6 O, Mg shares edges with 2 Mg, 2 Co and 4 Mn, and corners with 6 Co. Through its 6 O, Co shares edges with 2 Mg, 2 Co and 4 Mn, and corners with 6 Mg. Through its 6 O, Mn shares edges with 4 Mg, 4 Co and 2 Mn.", "Another structure of this formula, one from the Materials Project in space group P2/m too but with its atoms arranged differently, lies 65 meV per atom above the crystal.", "In rougher runs, whose k-points may differ, another magnetic order lies only 0.5 meV per Co or Mn atom above the one that is given, and has a gap in r²SCAN+U that is about 0.3 eV narrower.", "Occupations of the d shells' natural orbitals, out of 1 for each spin, with U = 2.3 eV on Co and 1.7 eV on Mn: Co, majority 1.00 × 4, 0.99 and minority 0.99 × 2, 0.12 × 2, 0.04; Mn, majority 1.00 × 2, 0.99, 0.51 × 2 and minority 0.33, 0.32, 0.12 × 2, 0.11.", "The electrons with a U may settle in several states, and this is the lowest that a search found in this cell."]}, "run_times": {"relaxation_and_ground_state": ["The learned potential PET-OMat, first guess at the structure, which DFT may not use (7 atoms): 11 s on 4 vCPUs (AMD EPYC).", "r²SCAN+U single point, 23 runs: from 6 s (14 atoms, 40 k-points, spin-polarised, light settings) to 24 s (7 atoms, 504 k-points, spin-polarised) on 4 vCPUs (AMD EPYC), summing to 4.3 min.", "r²SCAN+U single point, 3 runs (spin-polarised): from 9 s (28 atoms, 32 k-points, light settings) to 12 s (14 atoms, 252 k-points) on 16 vCPUs (AMD EPYC), summing to 31 s.", "r²SCAN+U search for the lowest filling of the orbitals, 2 runs (spin-polarised, light settings): 11 s (14 atoms, 18 k-points) and 24 s (7 atoms, 45 k-points) on 4 vCPUs (AMD EPYC).", "r²SCAN+U relaxation, 2 runs (7 atoms, 120 k-points, spin-polarised): 14 s (6 steps) and 18 s (5 steps) on 4 vCPUs (AMD EPYC).", "r²SCAN+U relaxation (14 atoms, 70 k-points, spin-polarised, 5 steps): 11 s on 16 vCPUs (AMD EPYC).", "r²SCAN+U single point with band energies, 2 runs (14 atoms, 252 k-points, spin-polarised): 11 s (bands at 31 k-points) and 21 s (bands at 130 k-points) on 16 vCPUs (AMD EPYC).", "Together these used 42 vCPU-minutes."]}}